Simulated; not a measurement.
{"formula": "Mg5SeS4", "space_group": "I4/mmm", "property": "point defect", "of": {"defect": "Al on Mg's site", "site": ["Mg", "4e", 0, 0, 0.2003]}, "method": {"name": "r²SCAN supercell at one k-point, searched from several starting structures in PBEsol, corrected for its size, and set against HSE06's band edges", "program": "VASP 6.6.1, with our DFT code for the band edges and the permittivity, and pydefect 0.10.1 for the correction", "known_error": "Twenty donors' levels were 0.15 eV from measured ones on average, but the seven deeper than 0.1 eV were 0.4 off and the worst 1.4; formation energies were 0.5 eV off for Schottky and Frenkel pairs, nearly all in halides, and a like calculation of neutral oxygen vacancies was 0.8 eV off."}, "notes": ["Aligned by the mean electrostatic potential, HSE06's valence-band top lies 0.40 eV below r²SCAN's, and its conduction-band bottom 0.07 eV below r²SCAN's, whose gap is 3.19 eV with the supercell's settings. Unless it is said below, a deep level stays put while those edges move, so its depth changes by that edge's shift.", "The remaining notes are on the crystal's structure and ground state.", "The gap in r²SCAN is typically 20 to 30% too narrow, by our tests."], "caution": "Some of these results are doubtful; see the notes after them.", "values": {"host_band_gap_eV": 3.51, "stable_charges": [1, 0], "further_charges_may_be_stable": true, "transition_levels": [{"charges": "+1/0", "above_valence_band_eV": null, "below_conduction_band_eV": null}], "formation_energy_with_fermi_level_at_valence_band_top_eV": {"+1": -1.72, "0": null, "-1": 5.01}, "formation_energy_with_fermi_level_in_mid_gap_eV": 0.04, "growth_for_these_energies": {"favours_the_defect": "most", "chemical_potentials_from_elements_at_0_K_eV": {"Al": 0.0, "Mg": -1.2}, "in_equilibrium_with": ["the phases into which the crystal would decompose, in its place", "elemental Al", "solid MgSe from the Materials Project", "solid MgAl₂Se₄ (structure by analogy)"]}, "unpaired_electrons": {"+1": 0, "0": 1}}, "structure": {"cell": {"a": 3.722, "c": 26.274}, "sites": [["Mg", "2a", 0, 0, 0], ["Mg", "4e", 0, 0, 0.2003], ["Mg", "4e", 0, 0, 0.3964], ["Se", "2b", 0, 0, 0.5], ["S", "4e", 0, 0, 0.1018], ["S", "4e", 0, 0, 0.2989]], "relaxed_in": "r²SCAN", "starting_structure": "a calculated one from the Alexandria database"}, "ground_state": {"method": "r²SCAN", "program": "our DFT code", "energy_above_hull_meV_per_atom": 13, "magnetic_order": "none"}, "notes_on_the_results": {"notes": ["Charges from +1 to −1 were calculated, in a supercell of 90 atoms whose images lie 11.2 Å apart. There, at one mean-value k-point, away from Γ, VASP relaxed 13 defect structures with PBEsol, and then, with r²SCAN, the best at each charge that the defect held. A relaxation stops, often at its first step in the second functional, once it is predicted to gain under 4 meV more in the first or 8 meV in the second, and that gain is counted. One that runs out of steps may have up to 50 meV left. The size correction (after Kumagai and Oba) uses a static permittivity of 15.5 to 15.9 by axis. Of three sites it is on the one that is lowest at a charge of +1, by 0.00 and 0.01 eV in PBEsol. Its other charges were started only there, and on another site its levels may differ.", "It isn't known whether the defect can turn negative.", "At a charge of +1, it has 6 S at 2.43 to 2.50 Å, where Mg had 6 S at 2.59 to 2.63 Å. At a charge of 0 the defect has the localised electron. 41% of its orbital is on one Al. The Al's 6 bonds to S, of 2.43 to 2.50 Å, lengthen by 0.11 Å.", "These energies put the crystal 13 meV per atom above its competing phases of other formulas, which is within the functional's error, so it is taken as level with them, which narrows the chemical potentials' range or fixes them.", "The following capture's numbers are only for information, and aren't settled, since the energy of one of its two charges isn't. At a charge of 0 the defect can capture a hole from the valence-band top, which frees 2.83 eV. The atoms then move, by 1.7 amu^½ Å in mass-weighted distance, and give 0.63 eV to phonons, so the emission peaks at 2.20 eV. Of that relaxation, 0.22 eV is the correction for the cell's size, mostly for the ions' polarisation beyond it. The motion and its forces are only those within the cell. By the forces that set off that motion, the phonons' mean energy is 36 meV, and so the Huang–Rhys factor is 17. That makes the band 0.36 eV wide at half its height in the cold, and 0.46 eV at 300 K. The two states' parabolas cross 1.9 eV up, which is the classical barrier to capture without light. Any error in HSE06's gap passes into these energies.", "At a charge of 0 the electron is loosely trapped. In our tests such ones came out up to 1.1 eV deeper than in HSE06, so that charge's energy and levels aren't settled.", "These numbers aren't settled, and are only for information. With the Fermi level at the valence-band top, the formation energy came out at 1.11 eV at a charge of 0. A localised carrier's energy is from an orbital of the distorted cell without it, and moves with its band edge from r²SCAN to HSE06. Counted from the valence-band top, the runs put the level (+1/0) at 2.83 eV.", "With the Fermi level less than 1.72 eV above the valence-band top its energy is below zero, so it would form until it had pushed the Fermi level back.", "Only the nearest neighbours are listed, so longer bonds may be left out. HSE06 often makes so wide a gap too narrow, by a few tenths of an eV or, in the widest, by over 2 eV, so levels may lie further from one edge or both than is given, and one just inside the true gap may be missed. The edges' error also passes into the formation energies of charged states, and of those with a shallow or localised carrier."]}, "run_times": {"this_property": ["Our DFT code, r²SCAN single point (10 atoms, 49 k-points): 6 s on 4 vCPUs (AMD EPYC).", "Our DFT code, HSE06 single point with band energies (10 atoms, 25 k-points, bands at 4 k-points): 22 s on 16 vCPUs (AMD EPYC).", "Our DFT code, r²SCAN single point with band energies (10 atoms, 144 k-points, bands at 4 k-points): 6 s on 4 vCPUs (AMD EPYC).", "Our DFT code, r²SCAN DFPT Γ-point phonons, permittivity and Born charges with their ground state (10 atoms, 49 k-points, further k-points of its own for the field's response): 23 s on 16 vCPUs (Intel Xeon).", "pydefect, finite-size charge corrections, 17 runs: 2 to 5 s each on 4 vCPUs (AMD EPYC), summing to 53 s.", "Its runs, timed or not, include those on the perfect crystal, and any on an element, but not those behind its hull of competing phases."]}}